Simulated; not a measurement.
{"formula": "VPt6Sb", "space_group": "P4/mmm", "property": "magnetic ground state among collinear orders", "method": {"name": "r²SCAN", "program": "dft", "known_error": "On metals of V to Ni other than oxides and halides in our tests, it told rightly whether a magnet has a net moment or is an antiferromagnet in 82 of 96, made strong magnets' net moments 14% too large on average, and gave moments to 13 of 22 that have no magnetic order. Its competing phases and elements may have used any of our builds. Put on one zero, their energies agreed within 0.13 meV per atom in nine of ten, but about one magnetic run in fifty ended in another state."}, "notes": ["The moments are spins alone, and a site's is that within a sphere whose radius is about 0.4 of its atom's shortest bond.", "A label such as Pt2 counts that element's sites, in the structure's order.", "The values with spin–orbit coupling rest on a further run, with no atom moved and the spins started along c. All the others leave it out.", "The polarisation is averaged over about 0.1 eV.", "Moments that are too large can reverse the polarisation's sign, as they do in iron.", "In our tests r²SCAN made most magnetic metals' net moments too large, a few by over half. A weak moment can be several times too large, and even a large one may not be real."], "caution": "Some of these results are doubtful; see the notes after them.", "values": {"magnetic_order": "ferromagnetic", "kind_of_order_is_decided_in_this_method": true, "net_moment_μB_per_formula_unit": 2.07, "magnetisation_T": 0.19, "site_moments_μB": {"V": 1.76, "Pt2": 0.08, "Sb": 0.04}, "spin_polarisation_at_fermi_level_percent": 35, "with_spin_orbit": {"sizes_of_spin_moments_μB": {"V": 1.75}, "net_spin_moment_μB_per_formula_unit": 2.02}, "without_it_on_the_same_k_points": {"sizes_of_spin_moments_μB": {"V": 1.75}, "net_spin_moment_μB_per_formula_unit": 2.04}, "list_of_orders": [{"order": "parallel spins", "energy_meV_per_magnetic_atom": 0}, {"order": "spins opposed in none of the V–V pairs at 3.96 Å and half at 8.02 Å", "energy_meV_per_magnetic_atom": 28}, {"order": "spins opposed in all of the V–V pairs at 3.96 Å and none at 8.02 Å", "energy_meV_per_magnetic_atom": 29}, {"order": "spins opposed in half of the V–V pairs at 3.96 Å and none at 8.02 Å", "energy_meV_per_magnetic_atom": 42}]}, "structure": {"cell": {"a": 3.965, "c": 8.019}, "sites": [["V", "1a", 0, 0, 0], ["Pt", "1c", 0.5, 0.5, 0], ["Pt", "1d", 0.5, 0.5, 0.5], ["Pt", "4i", 0, 0.5, 0.2377], ["Sb", "1b", 0, 0, 0.5]], "relaxed_in": "r²SCAN", "starting_structure": "a calculated one from the Alexandria database"}, "ground_state": {"method": "r²SCAN", "program": "dft", "energy_above_hull_meV_per_atom": 72}, "notes_on_the_results": {"notes": ["By their coarse meshes of k-points, the list's energies can be several meV off.", "This is the lowest state found from eight collinear starts. The list's distances and energies, per V, are from rougher runs with fewer k-points, on the structure relaxed from parallel spins. With the full k-points, and relaxed only where that promised a gain, the best other state of short period (spins opposed in all of the pairs at 3.96 Å and none at 8.02 Å) lies 31 meV per V higher. An order that turns over less often, as with two layers up and two down, or unevenly, as with one spin in four, lies closer to parallel spins, at +28 meV per V in the rougher runs, but isn't counted as the best other state. The list leaves out further states, from +43 up."]}}